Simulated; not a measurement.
{"formula": "Cu2InGaSe4", "space_group": "I-4", "property": "spin–orbit splittings at the band edges", "method": {"name": "r²SCAN with spin–orbit coupling", "program": "dft", "known_error": "In our tests on 11 semiconductors with no atom heavier than tellurium, r²SCAN's split-off energies were typically 5% under the measured ones (in Carrier and Wei, arXiv:cond-mat/0403409), while its gaps are usually too narrow, and its spin splittings have had only one test against measurement (Sakano et al., arXiv:1205.3005)."}, "notes": ["The bands, and so the gap, were made self-consistent with spin–orbit coupling, with no atom moved.", "The remaining notes are on the crystal's structure and ground state.", "r²SCAN puts Cu's and Ag's filled d levels too high, so such a compound's gap is typically 0.6 to 1.1 eV too narrow, and can close."], "caution": "Some of these results are doubtful; see the notes after them.", "values": {"r²SCAN_gap_without_the_coupling_eV": 0.31, "r²SCAN_gap_with_the_coupling_eV": 0.27, "valence_top_at": "Γ", "conduction_bottom_at": "Γ", "valence_split_off_energy_eV": 0.13, "valence_spin_splitting_meV": 1, "valence_spin_splitting_coefficient_α_eV_Å": 0.07, "conduction_spin_splitting_meV": 0, "conduction_spin_splitting_coefficient_α_eV_Å": 0.15}, "structure": {"cell": {"a": 5.702, "c": 11.4}, "sites": [["Cu", "2a", 0, 0, 0], ["Cu", "2c", 0, 0.5, 0.25], ["In", "2b", 0, 0, 0.5], ["Ga", "2d", 0, 0.5, 0.75], ["Se", "8g", 0.2337, 0.2356, 0.1309]], "relaxed_in": "r²SCAN", "starting_structure": "a calculated one from the Materials Project"}, "ground_state": {"method": "r²SCAN", "program": "dft", "energy_above_hull_meV_per_atom": 4, "magnetic_order": "none"}, "notes_on_the_results": {"notes": ["r²SCAN's gap with the coupling, 0.27 eV, is well under HSE06's with spin–orbit coupling, 1.00, which can make the spin splittings many times too large.", "Without the coupling, the valence edge at Γ has three levels within 31 meV. With it, the second pair of levels there lies 19 meV lower than the first, and the third 145 meV lower. That fits one threefold level which the crystal field has split, with a split-off energy of 133 meV, though the levels' orbitals weren't examined.", "Without the coupling, the conduction edge isn't a threefold level that lies clear of the other bands, so it gets no split-off energy.", "Spins at the valence edge: the band's two branches lie within 1 meV of each other. Near Γ they part by 2αk, with a linear coefficient α of 0.07 eV Å across [0 0 1] and next to nothing along it. The spins turn the opposite way to k as k goes round the point, in Dresselhaus's pattern. Their component along any one axis makes up at most 50% of their squared length, with each direction of k weighted by its splitting squared.", "Spins at the conduction edge: the band's two branches lie within 1 meV of each other. Near Γ they part by 2αk, with a linear coefficient α of 0.15 eV Å across [0 0 1] and next to nothing along it. The spins turn the opposite way to k as k goes round the point, in Dresselhaus's pattern. Their component along any one axis makes up at most 50% of their squared length, with each direction of k weighted by its splitting squared."]}, "run_times": {"this_property": ["r²SCAN+SOC single point with band energies (8 atoms, 75 k-points, with a search for the band edges): 2.1 min on 16 vCPUs (AMD EPYC)."]}}